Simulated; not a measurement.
{"formula": "Mg2Ir5SnSi2", "space_group": "P4/mbm", "property": "Mössbauer parameters", "of": {"nucleus": "119Sn"}, "method": {"name": "r²SCAN", "program": "dft", "known_error": "In our tests its isomer shifts missed 27 measured ones by 0.12 mm/s on average, and its splittings were typically a quarter off, and too large for tin(II)."}, "notes": ["The parameters are for atoms at rest. Velocities are for the γ ray of 23.87 keV. The splitting has the sign of eQVzz, for the excited level's tabulated quadrupole moment Q of −132 mb (Stone, IAEA, INDC(NDS)-0833, 2021).", "The isomer shift is against CaSnO₃ or SnO₂, from the density at the nucleus by a straight line that is fitted to the measured shifts of 27 sites. How well it ranks similar crystals hasn't been tested.", "Spin–orbit coupling is left out, which can move the gradients at and beside Ir and Sn. In our tests it moved some heavy elements' by next to nothing, and Bi's in Bi₂Se₃ by over half."], "structure": {"cell": {"a": 9.451, "c": 3.461}, "sites": [["Mg", "4g", 0.1722, 0.6722, 0], ["Ir", "2c", 0, 0.5, 0.5], ["Ir", "8j", 0.074, 0.2109, 0.5], ["Sn", "2a", 0, 0, 0], ["Si", "4g", 0.3735, 0.8735, 0]], "relaxed_in": "r²SCAN", "starting_structure": "a calculated one from the Alexandria database"}, "values": {"sites": {"Sn": {"isomer_shift_mm_per_s": 1.28, "quadrupole_splitting_mm_per_s": -0.32, "Vzz_1e21_V_per_m2": 3.89, "asymmetry": 0, "Vzz_axis": "along c"}}}, "ground_state": {"method": "r²SCAN", "program": "dft", "energy_above_hull_meV_per_atom": 37, "magnetic_order": "none"}, "notes_on_the_results": {"notes": ["By Löwdin's projections, Sn's valence shell holds 1.37 s and 2.93 p electrons, of which the p orbital along the axis of Vzz holds 0.89 electrons, and the two across it 1.02 each on average. These counts move charge from anions to cations, so they compare only between sites with like neighbours, and to about 0.03 electron. In our tests an imbalance of under 0.2 electron followed the gradient poorly. In a few test crystals an s electron was worth about +3.6 mm/s of shift, and a p electron −0.4."]}, "run_times": {"this_property": ["r²SCAN single point with electric field gradients, 2 runs (20 atoms): 20 s (288 k-points) and 30 s (600 k-points) on 16 vCPUs (Intel Xeon).", "r²SCAN single point (20 atoms, 288 k-points): 23 s on 16 vCPUs (Intel Xeon).", "Together these used 19 vCPU-minutes."]}}